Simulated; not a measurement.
{"formula": "Ir2NiGa", "space_group": "Fm-3m", "property": "Bader charges", "method": {"name": "r²SCAN, with Bader's analysis of the density", "program": "our DFT code", "known_error": "In our tests on over 100 crystals, our DFT code's and VASP's mean charges of an element differed by 0.01 e in the median, and by about 0.3 e at most, in perchlorates, where our DFT code's match a calculation with all the electrons."}, "notes": ["A Bader charge is not an oxidation state: in a salt it's usually smaller, and in an alloy it also counts how the atoms share the space.", "Our own script averages the atoms' charges, and gives any maximum of the density on a bond between two like atoms of a non-metal or metalloid to those atoms.", "Electrons between the atoms, as in an electride, count as an atom's unless the density has a maximum there.", "The values leave out spin–orbit coupling.", "The remaining notes are on the crystal's structure and ground state.", "r²SCAN can give a metal moments that are too large, or that the real one lacks, and can choose the wrong order."], "structure": {"cell": {"a": 5.958}, "sites": [["Ir", "8c", 0.25, 0.25, 0.25], ["Ni", "4a", 0, 0, 0], ["Ga", "4b", 0.5, 0.5, 0.5]], "relaxed_in": "r²SCAN", "starting_structure": "a calculated one from the Alexandria database"}, "values": {"mean_charges_e": {"Ir": -0.63, "Ni": 0.42, "Ga": 0.85}, "mean_basin_volumes_Å3": {"Ir": 16.9, "Ni": 9.4, "Ga": 9.5}}, "ground_state": {"method": "r²SCAN", "program": "our DFT code", "energy_above_hull_meV_per_atom": 31, "magnetic_order": "ferromagnetic"}, "run_times": {"this_property": ["Our DFT code, r²SCAN single point with Bader charges (4 atoms, 16×16×16 k-mesh, spin-polarised): 63 s on 4 vCPUs (Intel Xeon)."]}}